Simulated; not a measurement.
{"formula": "CaB12", "space_group": "Fm-3m", "property": "relaxed structure and formation energy", "method": {"name": "r²SCAN", "program": "dft", "known_error": "On alloys and other crystals with few anions or none in our tests, it missed measured formation enthalpies by 0.05 eV per atom and volumes by 1.5% on average. Its competing phases and elements may have used any of our builds. Put on one zero, their energies agreed within 0.13 meV per atom in nine of ten, but about one magnetic run in fifty ended in another state."}, "notes": ["A learned potential took the relaxation's first steps, and DFT finished it. No distortion of lower symmetry was looked for, except any that an order of spins or orbitals brings, so the crystal may be unstable against one.", "The hull is built from a list of measured and predicted phases of these elements, in the same method. Most of those were relaxed by a learned potential and then loosely by DFT, which in a few left the potential's cell as it was.", "The formation energy is relative to fcc Ca and α-rhombohedral B.", "Our list of phases has no other structure of this formula, so none was compared."], "caution": "Some of these results are doubtful; see the notes after them.", "structure": {"cell": {"a": 7.507}, "sites": [["Ca", "4a", 0, 0, 0], ["B", "48i", 0.5, 0.1681, 0.1681]], "relaxed_in": "r²SCAN", "before_relaxation": {"source": "a calculated one from the Open Quantum Materials Database", "space_group": "Fm-3m", "cell": {"a": 7.494}, "sites": [["Ca", "4a", 0, 0, 0], ["B", "48i", 0.5, 0.1682, 0.1682]]}}, "values": {"formation_energy_eV_per_atom": -0.144, "energy_above_hull_meV_per_atom": 112, "cohesive_energy_eV_per_atom": 6.02, "band_gap_eV": 0.0, "states_at_fermi_level_per_eV_per_atom": 0.013, "unenhanced_sommerfeld_coefficient_mJ_per_K2_per_mol_of_atoms": 0.03, "density_g_per_cm3": 2.67, "volume_Å3_per_atom": 8.14, "magnetic_order": "none", "dimensions_of_bonding": 3, "is_polar": false, "nearest_neighbours_Å": {"B–B": 1.74, "Ca–B": 2.79}, "neighbours": {"Ca": "24 B at 2.79 Å", "B": "5 B (1 at 1.74 and 4 at 1.78 Å) and 2 Ca at 2.79 Å"}, "lowest_mixture_of_other_formulas": [{"formula": "CaB6", "space_group": "Pm-3m", "share_of_atoms": 0.538, "formation_energy_eV_per_atom": -0.477, "structure_is_from": "the Materials Project"}, {"formula": "B", "share_of_atoms": 0.462}], "energy_above_that_mixture_meV_per_atom": 112}, "notes_on_the_results": {"notes": ["The states at the Fermi level are averaged over about 0.1 eV. The mesh of k-points doesn't resolve so few, so they and the Sommerfeld coefficient are only rough.", "The relaxed crystal is itself among the listed phases, one built by analogy with a form of YbB₁₂.", "No moments survive from a start with parallel spins.", "It has no gap, as the valence and conduction bands overlap, by at least 0.04 eV.", "Its bands, in r²SCAN, touch or overlap only slightly, and that functional can close a real gap."]}, "run_times": {"relaxation_and_ground_state": ["The learned potential PET-MAD, first guess at the structure, which DFT may not use (13 atoms): 12 s on 4 vCPUs (AMD EPYC).", "r²SCAN single point, 4 runs (13 atoms): from 3 s (5×5×5 k-mesh, spin-polarised) to 6 s (7×7×7 k-mesh) on 4 vCPUs, summing to 16 s.", "r²SCAN relaxation, 2 runs (13 atoms): 5 s (7×7×7 k-mesh, 2 steps) and 11 s (6×6×6 k-mesh, 6 steps) on 4 vCPUs.", "r²SCAN single point with band energies, 3 runs (13 atoms, 6×6×6 k-mesh): from 3 s (bands at 12 k-points) to 5 s (bands at 46 k-points) on 4 vCPUs (AMD EPYC), summing to 12 s.", "r²SCAN single point with band energies (13 atoms, 6×6×6 k-mesh, bands at 233 k-points): 6 s on 16 vCPUs (AMD EPYC).", "Together these used 5.3 vCPU-minutes."]}}